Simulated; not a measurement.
{"formula": "WRh3", "space_group": "Pmmn", "property": "orbital make-up of the electronic states", "method": {"name": "r²SCAN, with Löwdin's projections of the states", "program": "our DFT code", "known_error": "In our tests on 61 crystals, our DFT code and VASP agreed within 0.05 eV on a centre and 1 point on a share nine times in ten, but another choice of orbitals often changes a share by 10 to 60% of itself, and typically moves a centre by 0.1 eV, or by 0.3 for an early metal's d and 0.7 for a metal's p."}, "notes": ["Our DFT code projects the states on free atoms' orbitals, made orthogonal by Löwdin's method, and our own script averages over energy, so counts and shares are approximate.", "A shell's centre is the mean energy of the middle 80% of its filled states, over all its element's atoms, and its marks are the means around their 10% and 90% points. Its count includes its share of the bonds, so a formally empty shell has one too.", "Energies are from the Fermi level, and states are counted down to −12 eV, or −17 for W 5d. A shell may have gaps between its marks, so its centre is a mean and needn't be a level. Weight in a distant band can pull a mark far out, and the centre too.", "Densities of states are of both spins, and are converged to about 5%, except beside narrow peaks and in dips. Those at the Fermi level are averaged over about 0.1 eV, so beside a steep edge they take in its tail.", "The rest of the states lies in shells that aren't named, such as most elements' outer s, or in no orbital, as between the atoms. Most metals' empty p shells aren't projected on, so their neighbours' counts and shares take in part of that weight.", "These states are calculated without spin–orbit coupling, which would split W 5d."], "structure": {"origin_choice": 2, "cell": {"a": 4.32, "b": 5.474, "c": 4.761}, "sites": [["W", "2a", 0.25, 0.25, 0.1693], ["Rh", "2b", 0.25, 0.75, 0.163], ["Rh", "4e", 0.25, 0.004, 0.67]], "relaxed_in": "r²SCAN", "starting_structure": "a calculated one from the Alexandria database"}, "values": {"filled_shells": {"W 5d": {"electrons_per_atom": 4.7, "centre_eV": -3.35, "lower_mark_eV": -5.8, "upper_mark_eV": -0.9}, "Rh 4d": {"electrons_per_atom": 8.2, "centre_eV": -3.3, "lower_mark_eV": -5.7, "upper_mark_eV": -1.0}}, "states_at_the_fermi_level_per_eV_per_atom": 0.85, "mean_states_per_eV_per_atom_in_ranges_from_the_fermi_level": {"−1.5 to 0 eV": 0.95, "−0.3 to 0 eV": 0.82, "0 to 0.3 eV": 0.67, "0 to 1.5 eV": 0.73}, "shares_at_the_fermi_level_percent": {"Rh 4d": 83, "W 5d": 10, "the rest": 7}, "states_at_the_fermi_level_per_eV_per_atom_of_its_element": {"W 5d": 0.33, "Rh 4d": 0.94}}, "ground_state": {"method": "r²SCAN", "program": "our DFT code", "energy_above_hull_meV_per_atom": 12, "magnetic_order": "none"}, "notes_on_the_results": {"notes": ["Within 1.5 eV of the Fermi level the density of states, per eV and atom and averaged over about 0.1 eV, is highest (1.39) at −1.30 eV. Within 1.5 eV of the Fermi level it is lowest (0.55) at +0.25 eV.", "The remaining notes are on the crystal's structure and ground state.", "The crystal lies 12 meV per atom above another structure of this formula, a measured one (COD 1523678) in space group P6_3/mmc."]}, "run_times": {"this_property": ["Our DFT code, r²SCAN single point with density of states (8 atoms, 448 k-points, 2,520-point k-mesh for the density of states): 50 s on 16 vCPUs (Intel Xeon)."]}}